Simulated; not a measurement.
{"formula": "Sc5Zn2Bi", "space_group": "I4/mcm", "property": "optical response and colour of a metal", "method": {"name": "r²SCAN", "program": "dft", "known_error": "In our tests on 21 metals, its reflectance near 633 nm missed the measured one by 4 percentage points in the median, but by 19 to 28 in copper, TiN and AuAl₂, and in an earlier test by 38 in VN."}, "notes": ["The spectrum is that of independent particles, without local fields or spin–orbit coupling. The free electrons' damping isn't calculated, but taken as 0.1 eV. The transitions between bands are smeared by 0.1 eV, and their lifetimes, which would smooth peaks and dips, are left out.", "A reflectance is a flat surface's at normal incidence, and the colour is that of its mirror reflection in daylight. They and ε are means over polarisations. The film is free-standing and has that mean ε, and the sunlight is AM1.5G. The sphere is far smaller than the wavelength, and a value for a range is a mean over photon energy. The dip is the lowest clear local minimum from 390 to 750 nm, and its place is only rough.", "The lowest plasmon is taken as the first energy at which ε₁ rises through zero with an ε₂ under 2, or under 5 if that zero is sharp. The strongest peak of energy loss can lie far higher. Over 8 eV ε₁ often grazes zero, so the plasmon can be many eV wide, and another zero could have counted. Its energy hasn't been tested against measurement."], "values": {"unscreened_plasma_energy_of_free_electrons_eV": 1.78, "least_unscreened_plasma_energy_over_polarisations_eV": 1.61, "polarisation_of_plasmon_and_onset": "along c", "lowest_plasmon_eV": 14.0, "interband_onset_eV": null, "reflectance_percent": {"450 nm": 39, "550 nm": 40, "633 nm": 47, "650 nm": 50}, "permittivity_at_633_nm": {"ε1": -2.2, "ε2": 11}, "dip_in_reflectance": {"wavelength_nm": 430, "reflectance_percent": 36}, "interband_ε2": {"0.5 eV": 60, "0.75 eV": 48, "1 eV": 43, "1.25 eV": 25, "1.5 eV": 19, "2 eV": 10, "3 eV": 10, "5 eV": 7.0}, "plasmonic_quality_−ε1/ε2_at_633_nm": 0.21, "colour_CIELAB": {"L*": 71, "a*": 3, "b*": 3, "C*": 4}, "sunlight_absorbed_by_an_opaque_piece_percent": 47, "daylight_through_a_10_nm_film_percent": 40, "width_of_hyperbolic_range_eV": 0.0, "absorption_of_a_small_sphere_in_water_um2_per_um3": {"400 to 700 nm": 20, "700 to 1350 nm": 6.7}, "mean_interband_ε2_from_800_to_2500_nm": 38}, "structure": {"cell": {"a": 7.558, "c": 12.164}, "sites": [["Sc", "4c", 0, 0, 0], ["Sc", "16l", 0.1536, 0.6536, 0.1428], ["Zn", "8h", 0.3622, 0.8622, 0], ["Bi", "4a", 0, 0, 0.25]], "relaxed_in": "r²SCAN", "starting_structure": "a calculated one from the Alexandria database"}, "ground_state": {"method": "r²SCAN", "program": "dft", "energy_above_hull_meV_per_atom": 13, "magnetic_order": "none"}, "notes_on_the_results": {"notes": ["The free electrons' plasma energy is 1.78 eV (1.6 across c and 2.1 along c). The plasmon is given for light polarised along c, where the crystal conducts best. That polarisation's ε₁ first rises through zero at 0.27 eV, but with an ε₂ of 113 that is too damped to count as a plasmon. The lowest zero that is sharp, or has little loss, is the plasmon at 14.00 eV.", "Up to 8 eV, the mean ε₂ of the transitions between bands has local peaks of 12 at 3.5 eV and 8.7 at 5.6 eV. For light polarised along c, the ε₂ of the transitions between bands is already over 1 at 0.3 eV, the lowest energy that is looked at, so no onset is given. A clear window, in which it stays under 1 just above the plasmon, is looked for only where the plasmon lies under 5 eV.", "At 633 nm, by axis, ε is 0.14 + 9.5i across c and −7.0 + 14i along c. Depending on the polarisation, it reflects 41% across c and 60% along c, a contrast of 19 points.", "Between 0.5 and 5 eV, a small sphere of it in water absorbs with its most prominent peak at 4.64 eV, where its cross-section for each volume is 63 μm² per μm³ and ε is −0.78 + 6.1i for the polarisation that absorbs most. The sphere's plasmon needs ε₁ near −3.5 and a small ε₂.", "From 3.57 eV to 4.08 eV, ε₁ is negative for one polarisation and positive for another, and that is the widest of several such stretches. But to count as hyperbolic it has to be larger in size than ε₂ in both, and no such range is 0.05 eV wide. Within that stretch it comes nearest at 3.77 eV, where ε is −1.6 + 10i across c and 1.3 + 8.0i along c."]}, "run_times": {"this_property": ["r²SCAN single point with independent-particle optics (16 atoms, 200 k-points, 100-point k-mesh for the optics, 245 bands, k·p interpolation between the k-points): 2.0 min on 4 vCPUs (AMD EPYC)."]}}